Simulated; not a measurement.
{"formula": "Zr3Pd2Zn", "space_group": "P4/mmm", "property": "Bader charges", "method": {"name": "r²SCAN, with Bader's analysis of the density", "program": "our DFT code", "known_error": "In our tests on over 100 crystals, our DFT code's and VASP's mean charges of an element differed by 0.01 e in the median, and by about 0.3 e at most, in perchlorates, where our DFT code's match a calculation with all the electrons."}, "notes": ["Sites are numbered by element in the order of the structure's list, and are given only where an element's atoms differ by 0.05 e or more.", "A Bader charge is not an oxidation state: in a salt it's usually smaller, and in an alloy it also counts how the atoms share the space.", "Our own script averages the atoms' charges, and gives any maximum of the density on a bond between two like atoms of a non-metal or metalloid to those atoms.", "Electrons between the atoms, as in an electride, count as an atom's unless the density has a maximum there."], "structure": {"cell": {"a": 3.42, "c": 9.479}, "sites": [["Zr", "1a", 0, 0, 0], ["Zr", "2g", 0, 0, 0.335], ["Pd", "2h", 0.5, 0.5, 0.1664], ["Zn", "1d", 0.5, 0.5, 0.5]], "relaxed_in": "r²SCAN", "starting_structure": "a calculated one from the Alexandria database"}, "values": {"mean_charges_e": {"Zr": 1.35, "Pd": -1.52, "Zn": -1.02}, "charges_of_unlike_sites_e": {"Zr1": 1.5, "Zr2": 1.28}, "mean_basin_volumes_Å3": {"Zr": 15.4, "Pd": 22.7, "Zn": 19.3}}, "ground_state": {"method": "r²SCAN", "program": "our DFT code", "energy_above_hull_meV_per_atom": 75, "magnetic_order": "none"}, "run_times": {"this_property": ["Our DFT code, r²SCAN single point with Bader charges (6 atoms, 768 k-points): 16 s on 4 vCPUs (AMD EPYC)."]}}